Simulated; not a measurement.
{"formula": "CaRuF6", "space_group": "R-3", "property": "electric field gradients and quadrupole couplings", "method": {"name": "r²SCAN", "program": "dft", "known_error": "In our tests on 74 crystals, none a known magnet or with a U, 83 quadrupole couplings lay typically 10% from the measured ones, but small ones can be far off, and in four salts with nearly degenerate d orbitals Fe's Mössbauer splittings were mostly 1.6 to 3 times too large."}, "notes": ["The gradients are for atoms at rest. Vzz is the tensor's principal value of largest size. A coupling is the size of eQVzz/h, for the isotope's tabulated quadrupole moment Q (Stone, IAEA, INDC(NDS)-0833, 2021).", "The remaining notes are on the crystal's structure and ground state.", "r²SCAN can choose the wrong magnetic order, or give one to a crystal that really has none."], "caution": "The crystal's structure or ground state is in some doubt; see the notes after the results.", "structure": {"cell": {"a": 5.289, "c": 14.831}, "sites": [["Ca", "3a", 0, 0, 0], ["Ru", "3b", 0, 0, 0.5], ["F", "18f", 0.0332, 0.3813, 0.2434]], "relaxed_in": "r²SCAN", "starting_structure": "a calculated one, made by putting other elements into a structure from the Materials Project or the Crystallography Open Database and relaxing it with the learned potential PET-OMat"}, "values": {"sites": {"Ca": {"Vzz_1e21_V_per_m2": -1.14, "asymmetry": 0.11, "Vzz_axis": "at 24° to its shortest bond (to F)", "isotope": "43Ca", "quadrupole_coupling_size_MHz": 1.12, "highest_NQR_line_MHz": 0.24}, "Ru": {"Vzz_1e21_V_per_m2": 25.0, "asymmetry": 0.05, "isotope": "101Ru", "quadrupole_coupling_size_MHz": 278, "highest_NQR_line_MHz": 83.5}, "F": {"Vzz_1e21_V_per_m2": 14.2, "asymmetry": 0.28}}}, "ground_state": {"method": "r²SCAN", "program": "dft", "energy_above_hull_meV_per_atom": 0, "magnetic_order": "ferromagnetic", "kind_of_order_is_decided_in_this_method": false}, "notes_on_the_results": {"notes": ["The gradients are those of the magnetic state, whose order, uneven filling of the orbitals or slight distortion can give a site a gradient or an asymmetry that the structure's symmetry forbids. Where it makes a site's atoms differ, the largest is given. Vzz runs from +13.5 to +14.2 at F. An NQR line leaves out the hyperfine field of that order, which would split it.", "The remaining notes are on the crystal's structure and ground state.", "The magnetic order is undecided, since the lowest states are too close to rank with confidence.", "A distortion to a lower symmetry strains the crystal by up to 0.8% and shifts atoms by up to 0.03 Å, which is averaged out in the structure that is given.", "Without a U, the gap in r²SCAN of a compound with moments on an open d shell can be several times too narrow.", "The ground state leaves out spin–orbit coupling, which is strong on Ru, and can change or remove the moments, and with them the order and any gap."]}, "run_times": {"this_property": ["r²SCAN single point with electric field gradients (8 atoms, 7×7×7 k-mesh, spin-polarised): 23 s on 16 vCPUs (AMD EPYC)."]}}